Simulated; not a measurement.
{"formula": "Zr2Cu2Ag", "space_group": "P4/mbm", "property": "orbital make-up of the electronic states", "method": {"name": "r²SCAN, with Löwdin's projections of the states", "program": "our DFT code", "known_error": "In our tests on 61 crystals, our DFT code and VASP agreed within 0.05 eV on a centre and 1 point on a share nine times in ten, but another choice of orbitals often changes a share by 10 to 60% of itself, and typically moves a centre by 0.1 eV, or by 0.3 for an early metal's d and 0.7 for a metal's p."}, "notes": ["Our DFT code projects the states on free atoms' orbitals, made orthogonal by Löwdin's method, and our own script averages over energy, so counts and shares are approximate.", "A shell's centre is the mean energy of the middle 80% of its filled states, over all its element's atoms, and its marks are the means around their 10% and 90% points. Its count includes its share of the bonds, so a formally empty shell has one too.", "Energies are from the Fermi level, and states are counted down to −12 eV, or −17 for Zr 4d. A shell may have gaps between its marks, so its centre is a mean and needn't be a level. Weight in a distant band can pull a mark far out, and the centre too.", "Densities of states are of both spins, and are converged to about 5%, except beside narrow peaks and in dips. Those at the Fermi level are averaged over about 0.1 eV, so beside a steep edge they take in its tail.", "The rest of the states lies in shells that aren't named, such as most elements' outer s, or in no orbital, as between the atoms. Most metals' empty p shells aren't projected on, so their neighbours' counts and shares take in part of that weight."], "structure": {"cell": {"a": 7.051, "c": 3.487}, "sites": [["Zr", "4g", 0.1697, 0.6697, 0], ["Cu", "4h", 0.3744, 0.8744, 0.5], ["Ag", "2b", 0, 0, 0.5]], "relaxed_in": "r²SCAN", "starting_structure": "a calculated one from the Alexandria database"}, "values": {"filled_shells": {"Zr 4d": {"electrons_per_atom": 3.2, "centre_eV": -2.03, "lower_mark_eV": -5.0, "upper_mark_eV": -0.2}, "Cu 3d": {"electrons_per_atom": 9.6, "centre_eV": -3.69, "lower_mark_eV": -4.6, "upper_mark_eV": -3.0}, "Ag 4d": {"electrons_per_atom": 9.7, "centre_eV": -5.02, "lower_mark_eV": -5.6, "upper_mark_eV": -3.6}}, "states_at_the_fermi_level_per_eV_per_atom": 0.94, "mean_states_per_eV_per_atom_in_ranges_from_the_fermi_level": {"−1.5 to 0 eV": 0.66, "−0.3 to 0 eV": 0.92, "0 to 0.3 eV": 1.04, "0 to 1.5 eV": 0.67}, "shares_at_the_fermi_level_percent": {"Zr 4d": 67, "Cu 3d": 7, "Ag 4d": 2, "the rest": 24}, "states_at_the_fermi_level_per_eV_per_atom_of_its_element": {"Zr 4d": 1.56, "Cu 3d": 0.16, "Ag 4d": 0.093}}, "ground_state": {"method": "r²SCAN", "program": "our DFT code", "energy_above_hull_meV_per_atom": 44, "magnetic_order": "none"}, "notes_on_the_results": {"notes": ["Within 1.5 eV of the Fermi level the density of states, per eV and atom and averaged over about 0.1 eV, is highest (1.08) at +0.25 eV. It stays above half of that from −1.18 to +0.62 eV. Within 1.5 eV of the Fermi level it is lowest (0.32) at −1.40 eV."]}, "run_times": {"this_property": ["Our DFT code, r²SCAN single point with density of states (10 atoms, 250 k-points, 1,900-point k-mesh for the density of states): 21 s on 16 vCPUs (AMD EPYC)."]}}